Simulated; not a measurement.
{"material": "amorphous SiO₂/largely crystalline HfO₂ with an oxide layer of 50% Hg and 50% Yb", "family": "dipole layers between amorphous silica and largely crystalline hafnia", "design": {"dopant": "Yb", "codopant": "Hg", "share": 50}, "added_cations_1e14_per_cm2": {"Hg": 3.63, "Yb": 3.63}, "method": "Learned potentials made this structure. NEP89 quenched the two films, and PET-MAD relaxed them, and then, with every mass set to 25 u, melted the middle of the stack at 5000 K, held it at 3200 K for 4.5 ps, cooled it to 1400 K in 9 ps and then to 100 K, and relaxed it. r²SCAN in VASP at 420 eV (PAW, Γ point, dipole correction) then relaxed it for up to 12 steps, towards 0.12 eV/Å. Atoms tagged 0 stayed where the potentials put them, and those tagged 2 moved as one body. A threshold shift is the vacuum step of a blank, which is the same stack with a layer of HfO₂, less this stack's. The learned potential is poor for open 4f shells, so it melted Lu in place of Yb, and only the DFT relaxation tells the two apart. There Yb is trivalent, with its 4f electrons held in the core, so their levels are left out of the gap. Our DFT code has no PAW file of Eu, Gd or Yb with 4f in the core, so VASP calculated these cells. The undoped ones are our DFT code's.", "check_against_measurements": "This method missed its check: for six elements, differences between mean shifts were 0.32 V off, where 0.25 was allowed and predicting no change gives 0.44. That supports a large change's direction, and not its size. The other quantities are unchecked. No measured shift was compared for Hg. No measured shift was compared for Yb.", "limits": "There is no silicon channel, gate metal or fixed charge, and the layer was put at the interface by hand. The potentials have no explicit long-range electrostatics. PET-MAD's energies favour large dipoles more than r²SCAN's do, so it probably exaggerates differences between layers. The slab's free faces can set its gap. The melt's height is fixed by an assumed volume for each oxide, which the added thickness mostly repeats.", "note": "This is one small glass. Its step scatters from glass to glass by 0.6 to 1.2 V, depending on the layer, so only the mean of many is a prediction. A state's shares are of its weight inside VASP's PAW spheres, and another division would give other shares.", "zero_of_the_shifts": "The blank only adds HfO₂ to HfO₂, which should shift nothing, yet its vacuum step lies 0.26 ± 0.05 V from that of the stack with no layer, for an unknown cause. So the zero of these shifts is unsure by about that much, and those from the blank were mostly more negative than the measured ones.", "left_out_of_the_mean_because": "the gap was under 0.2 eV", "r2SCAN": {"vacuum_step_hafnia_less_silica_eV": -1.454, "slab_gap_eV": 0.022, "highest_filled_state_shares": {"O": 0.92, "Si": 0.0, "Hf": 0.02, "Yb": 0.03, "Hg": 0.02}, "lowest_empty_state_shares": {"O": 0.76, "Si": 0.0, "Hf": 0.06, "Yb": 0.01, "Hg": 0.16}, "threshold_shift_V": 0.907, "largest_force_left_eV_per_angstrom": 0.577, "dopants": {"Hg": {"effective_coordination_number": 2.62, "oxygen_bond_angstrom": 2.185, "share_of_its_oxygens_on_Si": 0.1, "share_of_its_oxygens_on_Hf": 1.0}, "Yb": {"effective_coordination_number": 4.96, "oxygen_bond_angstrom": 2.18, "share_of_its_oxygens_on_Si": 0.56, "share_of_its_oxygens_on_Hf": 0.56}}, "Si_O_Si_bridges": 41, "oxygens_on_one_Si": 14, "O_O_bonds": 0}, "structure_from_the_learned_potentials": {"cell_angstrom": [10.5, 10.5, 29.0], "elements": "O O Si Si O O O O O Si O O O Si Si Si O O Si O Si O O Si O Si O Si O O O O O O O Si Si O Si O Si Si Si O O O Si Si O Si O O O O Si O O Si O O O O O O Si O O O O O Si O Hf O O O O Hf Hf Hf O O O O O Hf O Hf O Hf O O O O Hf Hf O O Hf O O O Hf Hf Hf O O O O Hf O O Hf O O Hf Hf O O O O O O O O Hf O Hf O O O O Hf O O O Hf Hf O Hf O O Hf O Yb Yb Yb Hg O O O Hg Yb O O O O O Hg O O Hg", "tags": "010111000101001111101011001110110110000000100001010000011011101101010011221212221111212121112222121211121222112221121122122111121112122122211212111111111111111111", "positions_angstrom": [[4.548, 9.423, 6.221], [9.899, 3.631, 9.16], [1.286, 8.733, 8.83], [0.694, 2.752, 9.606], [3.032, 4.239, 16.668], [3.34, 0.639, 10.449], [8.358, 1.677, 8.391], [8.595, 7.397, 7.685], [8.01, 4.345, 7.496], [4.269, 6.52, 10.173], [7.079, 8.586, 5.732], [0.4, 2.009, 10.987], [4.397, 6.359, 8.608], [4.321, 5.8, 7.112], [5.138, 8.479, 12.066], [2.568, 10.026, 11.353], [8.822, 8.735, 9.862], [9.047, 3.729, 11.701], [9.284, 5.32, 11.578], [0.946, 1.65, 8.373], [9.33, 7.396, 9.181], [2.76, 8.645, 8.143], [5.886, 1.179, 9.596], [3.009, 5.51, 15.666], [8.089, 6.135, 5.505], [7.242, 4.876, 6.152], [10.46, 2.349, 13.603], [4.336, 1.698, 9.741], [3.654, 9.193, 12.232], [6.336, 0.711, 5.249], [4.963, 7.914, 10.532], [2.691, 6.381, 10.597], [6.229, 2.314, 7.289], [6.286, 9.557, 12.221], [2.959, 4.41, 12.22], [0.662, 1.818, 6.763], [0.393, 9.435, 6.156], [3.767, 2.085, 8.223], [6.037, 2.273, 5.691], [2.039, 2.406, 6.187], [8.977, 3.139, 7.96], [6.831, 1.205, 8.289], [0.484, 9.461, 13.309], [0.237, 0.528, 5.857], [6.647, 10.227, 7.668], [4.456, 2.57, 5.55], [3.451, 2.866, 6.806], [9.745, 2.294, 12.144], [1.895, 8.942, 5.714], [1.914, 5.059, 11.148], [9.952, 2.892, 6.678], [6.951, 3.549, 5.18], [3.434, 4.455, 7.088], [9.718, 8.455, 5.562], [8.378, 7.651, 6.097], [4.493, 2.849, 10.839], [1.763, 3.951, 9.935], [3.227, 8.516, 6.569], [1.384, 8.18, 13.806], [0.466, 5.498, 11.842], [1.475, 10.475, 12.479], [3.613, 6.975, 6.241], [1.793, 5.5, 14.653], [5.082, 5.319, 10.866], [6.135, 9.835, 6.171], [8.952, 6.103, 10.186], [0.512, 7.299, 9.007], [0.142, 10.222, 14.707], [0.296, 9.447, 7.769], [5.799, 5.492, 6.546], [4.525, 4.128, 11.811], [1.575, 9.302, 10.292], [1.458, 0.254, 22.291], [5.293, 9.009, 21.811], [6.478, 7.087, 20.229], [0.09, 0.258, 23.764], [3.628, 8.83, 18.522], [9.295, 2.004, 23.391], [1.458, 7.254, 22.29], [9.295, 9.003, 23.393], [1.89, 0.521, 16.397], [3.458, 5.826, 19.417], [10.088, 7.484, 15.882], [5.514, 7.183, 12.985], [5.338, 7.257, 23.77], [8.475, 3.486, 16.997], [8.15, 0.254, 23.819], [5.462, 5.442, 19.638], [2.57, 2.004, 22.007], [10.033, 5.354, 19.436], [6.923, 2.363, 17.782], [2.879, 6.922, 16.608], [0.091, 7.257, 23.764], [8.15, 3.755, 23.818], [4.043, 9.003, 23.395], [6.707, 7.255, 22.296], [1.054, 5.57, 18.25], [0.043, 5.51, 21.806], [2.527, 3.982, 18.585], [7.818, 2.005, 22.007], [8.624, 5.324, 17.853], [6.606, 0.397, 20.187], [6.513, 5.724, 13.937], [1.458, 3.755, 22.29], [2.573, 0.215, 18.322], [8.15, 7.254, 23.82], [5.339, 0.256, 23.768], [7.819, 5.506, 22.006], [4.313, 3.529, 19.274], [5.801, 2.071, 19.397], [7.821, 9.004, 22.008], [5.339, 3.756, 23.77], [4.042, 5.504, 23.396], [9.014, 1.427, 16.353], [3.923, 9.004, 15.586], [4.043, 2.003, 23.396], [5.142, 7.485, 16.335], [5.622, 6.305, 17.822], [0.044, 9.009, 21.807], [5.292, 5.509, 21.812], [4.336, 0.972, 18.492], [0.09, 3.756, 23.762], [2.898, 3.755, 23.818], [9.323, 7.423, 19.141], [1.134, 3.843, 20.207], [0.068, 1.921, 19.705], [6.652, 3.856, 20.18], [6.708, 0.254, 22.296], [1.446, 0.159, 20.126], [9.396, 3.362, 19.022], [8.533, 5.926, 12.924], [2.898, 0.254, 23.818], [0.304, 1.698, 15.453], [0.043, 2.009, 21.805], [2.572, 9.005, 22.003], [9.504, 0.271, 19.233], [9.294, 5.504, 23.392], [6.706, 3.755, 22.296], [5.292, 2.01, 21.812], [2.385, 7.256, 18.629], [1.219, 7.419, 20.233], [2.897, 7.254, 23.817], [10.377, 9.029, 19.689], [2.57, 5.505, 22.005], [8.376, 7.245, 17.1], [0.08, 6.518, 14.095], [8.224, 9.724, 11.561], [5.668, 9.042, 19.464], [6.686, 8.812, 17.307], [1.621, 2.118, 18.413], [6.914, 7.023, 15.409], [6.059, 2.504, 14.972], [1.589, 8.861, 15.844], [5.523, 4.094, 13.071], [1.099, 8.939, 18.028], [7.346, 4.192, 15.325], [4.569, 5.832, 15.142], [9.689, 8.768, 12.684], [7.758, 10.479, 16.926], [8.648, 1.157, 12.036], [10.325, 3.463, 16.221], [4.791, 0.303, 15.123]]}, "structure_after_r2SCAN": {"cell_angstrom": [10.5, 10.5, 29.0], "elements": "O O Si Si O O O O O Si O O O Si Si Si O O Si O Si O O Si O Si O Si O O O O O O O Si Si O Si O Si Si Si O O O Si Si O Si O O O O Si O O Si O O O O O O Si O O O O O Si O Hf O O O O Hf Hf Hf O O O O O Hf O Hf O Hf O O O O Hf Hf O O Hf O O O Hf Hf Hf O O O O Hf O O Hf O O Hf Hf O O O O O O O O Hf O Hf O O O O Hf O O O Hf Hf O Hf O O Hf O Yb Yb Yb Hg O O O Hg Yb O O O O O Hg O O Hg", "tags": "010111000101001111101011001110110110000000100001010000011011101101010011221212221111212121112222121211121222112221121122122111121112122122211212111111111111111111", "positions_angstrom": [[4.548, 9.423, 6.221], [9.897, 3.636, 9.164], [1.286, 8.733, 8.83], [0.722, 2.79, 9.575], [3.077, 4.471, 16.53], [3.347, 0.752, 10.431], [8.358, 1.677, 8.391], [8.595, 7.397, 7.685], [8.01, 4.345, 7.496], [4.302, 6.626, 10.145], [7.079, 8.586, 5.732], [0.439, 2.037, 10.95], [4.397, 6.359, 8.608], [4.321, 5.8, 7.112], [5.209, 8.613, 11.964], [2.603, 10.112, 11.301], [8.876, 8.716, 9.913], [9.155, 3.764, 11.789], [9.341, 5.355, 11.546], [0.946, 1.65, 8.373], [9.336, 7.386, 9.166], [2.76, 8.645, 8.143], [5.902, 1.201, 9.606], [3.094, 5.751, 15.542], [8.089, 6.135, 5.505], [7.242, 4.876, 6.152], [10.847, 2.578, 13.584], [4.369, 1.777, 9.73], [3.728, 9.313, 12.172], [6.336, 0.711, 5.249], [4.999, 8.038, 10.442], [2.728, 6.476, 10.587], [6.229, 2.314, 7.289], [6.359, 9.7, 12.11], [3.026, 4.486, 12.173], [0.662, 1.818, 6.763], [0.393, 9.435, 6.156], [3.767, 2.085, 8.223], [6.037, 2.273, 5.691], [2.039, 2.406, 6.187], [8.977, 3.139, 7.96], [6.831, 1.205, 8.289], [0.58, 9.674, 13.306], [0.237, 0.528, 5.857], [6.647, 10.227, 7.668], [4.456, 2.57, 5.55], [3.451, 2.866, 6.806], [9.95, 2.378, 12.226], [1.895, 8.942, 5.714], [1.965, 5.133, 11.106], [9.952, 2.892, 6.678], [6.951, 3.549, 5.18], [3.434, 4.455, 7.088], [9.718, 8.455, 5.562], [8.378, 7.651, 6.097], [4.585, 2.958, 10.796], [1.774, 4.011, 9.914], [3.227, 8.516, 6.569], [1.548, 8.435, 13.784], [0.514, 5.596, 11.794], [1.531, 10.637, 12.407], [3.613, 6.975, 6.241], [1.883, 5.792, 14.518], [5.14, 5.451, 10.853], [6.135, 9.835, 6.171], [8.964, 6.076, 10.142], [0.512, 7.299, 9.007], [0.285, 10.464, 14.701], [0.296, 9.447, 7.769], [5.799, 5.492, 6.546], [4.601, 4.239, 11.769], [1.608, 9.327, 10.286], [1.545, 0.5, 22.124], [5.38, 9.254, 21.645], [6.594, 7.293, 20.072], [0.176, 0.503, 23.597], [3.725, 9.081, 18.502], [9.382, 2.249, 23.224], [1.544, 7.5, 22.123], [9.382, 9.248, 23.227], [2.136, 0.752, 16.295], [3.544, 6.063, 19.286], [10.248, 7.692, 15.8], [5.631, 7.334, 12.884], [5.425, 7.503, 23.603], [8.604, 3.744, 16.898], [8.236, 0.499, 23.653], [5.517, 5.654, 19.468], [2.657, 2.25, 21.84], [10.153, 5.633, 19.319], [7.053, 2.553, 17.676], [3.013, 7.158, 16.512], [0.177, 7.502, 23.598], [8.236, 4.0, 23.651], [4.129, 9.248, 23.228], [6.793, 7.5, 22.129], [1.168, 5.816, 18.132], [0.129, 5.756, 21.64], [2.599, 4.233, 18.442], [7.905, 2.25, 21.841], [8.765, 5.577, 17.7], [6.718, 0.621, 20.008], [6.64, 5.894, 13.846], [1.544, 4.0, 22.124], [2.686, 0.46, 18.226], [8.236, 7.499, 23.654], [5.425, 0.502, 23.602], [7.905, 5.751, 21.84], [4.43, 3.793, 19.053], [5.874, 2.337, 19.278], [7.907, 9.249, 21.841], [5.425, 4.002, 23.603], [4.129, 5.749, 23.229], [9.278, 1.717, 16.388], [4.117, 9.216, 15.487], [4.13, 2.248, 23.23], [5.251, 7.668, 16.206], [5.761, 6.506, 17.695], [0.13, 9.254, 21.641], [5.379, 5.754, 21.646], [4.439, 1.21, 18.435], [0.176, 4.001, 23.596], [2.984, 4.001, 23.651], [9.423, 7.688, 19.003], [1.237, 4.08, 20.058], [0.155, 2.184, 19.55], [6.734, 4.095, 20.032], [6.794, 0.499, 22.13], [1.52, 0.421, 19.989], [9.492, 3.641, 18.921], [8.59, 6.057, 12.851], [2.984, 0.499, 23.652], [0.553, 1.897, 15.419], [0.129, 2.255, 21.638], [2.658, 9.25, 21.837], [9.577, 0.512, 19.134], [9.381, 5.75, 23.226], [6.793, 4.0, 22.129], [5.378, 2.255, 21.645], [2.488, 7.504, 18.514], [1.292, 7.64, 20.088], [2.984, 7.5, 23.65], [10.486, 9.281, 19.542], [2.657, 5.75, 21.839], [8.5, 7.496, 16.963], [0.144, 6.824, 13.916], [8.358, 9.831, 11.565], [5.82, 9.224, 19.38], [6.81, 9.074, 17.322], [1.728, 2.358, 18.273], [7.025, 7.25, 15.304], [6.408, 2.598, 14.649], [1.836, 9.103, 15.758], [5.632, 4.262, 13.02], [1.24, 9.2, 17.908], [7.508, 4.412, 15.23], [4.663, 6.044, 15.037], [9.813, 8.843, 12.754], [7.878, 10.848, 17.1], [8.906, 1.176, 12.382], [10.47, 3.69, 16.15], [5.141, 0.39, 14.825]]}, "run_times": ["melt and quench of 2 cells with the learned potential PET-MAD, 64 runs (162 atoms): 2,066 to 5,110 s each on 4 vCPUs (AMD EPYC, Intel Xeon).", "r²SCAN relaxation in VASP, 114 runs (162 atoms): 1,235 to 19,064 s each on 16 vCPUs (AMD EPYC, Intel Xeon).", "HSE06 single point in VASP, 3 runs (162 atoms): 1,603 to 1,974 s each on 16 vCPUs (AMD EPYC)."]}